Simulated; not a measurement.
{"formula": "Ba3Rh4Ga4", "space_group": "I-43m", "property": "relaxed structure and formation energy", "method": {"name": "r²SCAN", "program": "dft", "known_error": "On alloys and other crystals with few anions or none in our tests, it missed measured formation enthalpies by 0.05 eV per atom and volumes by 1.5% on average. Its competing phases and elements may have used any of our builds. Put on one zero, their energies agreed within 0.13 meV per atom in nine of ten, but about one magnetic run in fifty ended in another state."}, "notes": ["A learned potential took the relaxation's first steps, and DFT finished it. No distortion of lower symmetry was looked for, except any that an order of spins or orbitals brings, so the crystal may be unstable against one.", "The hull is built from a list of measured and predicted phases of these elements, in the same method. Most of those were relaxed by a learned potential and then loosely by DFT, which in a few left the potential's cell as it was.", "In our tests the cohesive energies of 22 transition metals missed by 0.4 eV per atom on average, and a compound carries its elements' errors in proportion.", "The states at the Fermi level are averaged over about 0.1 eV.", "The formation energy is relative to bcc Ba, fcc Rh and α-Ga.", "Our list of phases has no other structure of this formula, so none was compared."], "structure": {"cell": {"a": 7.895}, "sites": [["Ba", "6b", 0, 0.5, 0.5], ["Rh", "8c", 0.1288, 0.1288, 0.1288], ["Ga", "8c", 0.3117, 0.3117, 0.3117]], "relaxed_in": "r²SCAN", "before_relaxation": {"source": "a calculated one from the Alexandria database", "space_group": "I-43m", "cell": {"a": 7.972}, "sites": [["Ba", "6b", 0, 0.5, 0.5], ["Rh", "8c", 0.1285, 0.1285, 0.1285], ["Ga", "8c", 0.3111, 0.3111, 0.3111]]}}, "values": {"formation_energy_eV_per_atom": -0.625, "energy_above_hull_meV_per_atom": 71, "cohesive_energy_eV_per_atom": 4.19, "band_gap_eV": 0.0, "states_at_fermi_level_per_eV_per_atom": 0.77, "unenhanced_sommerfeld_coefficient_mJ_per_K2_per_mol_of_atoms": 1.8, "density_g_per_cm3": 7.44, "volume_Å3_per_atom": 22.37, "magnetic_order": "none", "dimensions_of_bonding": 3, "is_polar": false, "nearest_neighbours_Å": {"Rh–Ga": 2.5, "Ba–Ga": 3.24}, "neighbours": {"Ba": "8 Ga (4 at 3.24 and 4 at 3.78 Å), 4 Rh at 3.26 Å and 4 Ba at 3.95 Å", "Rh": "4 Ga (1 at 2.50 and 3 at 2.59 Å), 3 Rh at 2.88 Å and 3 Ba at 3.26 Å", "Ga": "4 Rh (1 at 2.50 and 3 at 2.59 Å) and 6 Ba (3 at 3.24 and 3 at 3.78 Å)"}, "lowest_mixture_of_other_formulas": [{"formula": "BaRhGa", "space_group": "P4/nmm", "share_of_atoms": 0.545, "formation_energy_eV_per_atom": -0.653, "structure_is_from": "OQMD"}, {"formula": "BaRh2Ga2", "space_group": "Fddd", "share_of_atoms": 0.455, "formation_energy_eV_per_atom": -0.747, "structure_is_by_analogy": true}], "energy_above_that_mixture_meV_per_atom": 71}, "notes_on_the_results": {"notes": ["No lower state came from starting with parallel or opposed spins."]}, "run_times": {"relaxation_and_ground_state": ["The learned potential PET-MAD, first guess at the structure, which DFT may not use (11 atoms): 9 s on 4 vCPUs (Intel Xeon).", "r²SCAN single point, 8 runs (11 atoms): from 10 s (5×5×5 k-mesh, light settings) to 31 s (5×5×5 k-mesh, spin-polarised, light settings) on 4 vCPUs (AMD EPYC), summing to 2.3 min.", "r²SCAN single point, 4 runs (22 atoms, 108 k-points, spin-polarised, light settings): 13 to 29 s each on 16 vCPUs (AMD EPYC), summing to 86 s.", "r²SCAN relaxation (11 atoms, 6×6×6 k-mesh, 5 steps): 25 s on 4 vCPUs (AMD EPYC).", "r²SCAN single point with band energies (11 atoms, 6×6×6 k-mesh, bands at 50 k-points): 28 s on 4 vCPUs (AMD EPYC).", "Together these used 36 vCPU-minutes."]}}